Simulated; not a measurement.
{"formula": "La3CuGeSe7", "space_group": "P6_3", "property": "relaxed structure and ground state", "method": {"name": "LDA", "program": "dft", "in_general": "The crystal is relaxed with density functional theory in a plane-wave PAW code, using LDA, the local density approximation, with spin. DFT starts from a learned potential's guess (PET-MAD or PET-OMat) where that lies near the starting structure, and from the starting structure too where the guess goes far. A few collinear magnetic orders are tried wherever a moment survives, and the relaxation keeps the starting symmetry unless such an order lowers it. All this is at 0 K, for perfectly ordered crystals, without zero-point energy, spin–orbit coupling, a Hubbard U or long-range dispersion forces.", "caveats": ["Its PAW files were made for PBE, and in tests two programs' LDA formation energies typically differed by 0.01 eV per atom, and by 0.02 in oxides."]}, "values": {"volume_Å3_per_atom": 24.13, "density_g_per_cm3": 6.34, "formation_energy_eV_per_atom": -1.419, "band_gap_eV": 1.07, "least_direct_gap_eV": 1.14, "magnetic_order": "none"}, "structure": {"cell": {"a": 10.535, "c": 6.026}, "sites": [["La", "6c", 0.1306, 0.3561, 0], ["Cu", "2a", 0, 0, 0.0224], ["Ge", "2b", "1/3", "2/3", 0.4165], ["Se", "2b", "1/3", "2/3", 0.801], ["Se", "6c", 0.0929, 0.2532, 0.5125], ["Se", "6c", 0.097, 0.5785, 0.2634]], "relaxed_in": "LDA", "starting_structure": "a measured one from the Crystallography Open Database", "before_relaxation": {"space_group": "P6_3", "cell": {"a": 10.725, "c": 6.133}, "sites": [["La", "6c", 0.1296, 0.3563, 0], ["Cu", "2a", 0, 0, 0.0308], ["Ge", "2b", "1/3", "2/3", 0.4151], ["Se", "2b", "1/3", "2/3", 0.794], ["Se", "6c", 0.0925, 0.2543, 0.5158], ["Se", "6c", 0.1014, 0.5807, 0.2646]]}}, "measured": ["Measured at an unlisted temperature: a = 10.725 Å and c = 6.133 Å (Journal of Alloys and Compounds 335, 5, 2002; COD 1531982). The relaxed volume is 5.2% smaller. In the measured cell, the relaxed fractional coordinates put every atom within 0.05 Å of its measured place."], "notes_on_the_results": {"notes": ["Relaxed La₃CuGeSe₇: space group P6_3, 24 atoms in the primitive cell, 24.13 Å³ per atom, 6.34 g/cm³", "Neighbours: La has 8 Se at 2.93 to 3.23 Å and 1 Cu at 3.29 Å. Cu has 3 Se at 2.34 Å, 2 Cu at 3.01 Å and 3 La at 3.29 Å [CuSe₃ trigonal plane]. Ge has 4 Se (1 at 2.32 and 3 at 2.37 Å) [GeSe₄ tetrahedron, angles 106 to 113°]. Se1 has 1 Ge at 2.32 Å and 3 La at 3.12 Å. Se2 has 1 Cu at 2.34 Å and 4 La (2 at 2.93, 1 at 3.09 and 1 at 3.23 Å). Se3 has 1 Ge at 2.37 Å and 3 La (1 at 2.99, 1 at 3.10 and 1 at 3.15 Å). The shortest La–Ge distance is 3.82 Å.", "Formation energy: −1.419 eV per atom, from double hcp La (space group P6_3/mmc), fcc Cu (space group Fm-3m), Ge (space group Fd-3m) and trigonal Se (space group P3_121).", "Magnetism: no moments survive from a start with parallel spins.", "Band gap (LDA): 1.07 eV, indirect, from a point near k = (0, 0, 0.1) to a point near k = (0, 0, 0.34). At their nearest, the two edges' k-points lie 0.26 Å⁻¹ apart. The least direct gap is 1.14 eV, at a point near k = (0, 0, 0.3). Here k is in the reciprocal axes of the conventional cell."]}, "run_times": {"this_calculation": ["The learned potential PET-MAD, first guess at the structure, which DFT may not use (24 atoms): 16 s on 4 vCPUs (Intel Xeon).", "LDA single point, 2 runs (24 atoms): 79 s (96 k-points) and 2.1 min (36 k-points, spin-polarised) on 4 vCPUs (Intel Xeon).", "LDA relaxation (24 atoms, 36 k-points, 5 steps): 36 s on 16 vCPUs (Intel Xeon).", "LDA single point with band energies (24 atoms, 36 k-points, bands at 38 k-points): 47 s on 16 vCPUs (Intel Xeon).", "LDA single point with band energies (24 atoms, 36 k-points, bands at 18 k-points): 98 s on 4 vCPUs (Intel Xeon).", "Together these used 44 vCPU-minutes."]}}